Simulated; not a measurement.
{"material": "amorphous La₂O₃", "defect": "Fe in place of La", "method": "These results are calculated by density functional theory, in the hybrid HSE06 unless a key names another functional. The film is modelled by 6 periodic cells, with no surface, which were chosen from 9 for a low energy and a wide gap. First the learned potential PET-MAD-S 1.6 quenched them from the melt at about 400 K/ps, with springs to keep hot anions from pairing. r²SCAN then aged each by keeping whichever of over 100 local disturbances lowered it, and r²SCAN+rVV10 relaxed it to zero stress. Plain r²SCAN then relaxed its atoms once more. Each site is a random La atom of a cell. The film only relaxes about the defect, and isn't melted or annealed with it, so an impurity that was there during growth may be bonded otherwise. Our plane-wave PAW DFT code relaxed each charge at fixed volume and spin, first in r²SCAN (500 eV) from distorted starts and from the neighbouring charges' structures, and then in HSE06 (450 eV) from the best of those, at Γ. Spin–orbit coupling and zero-point motion are left out. Charged cells have Kumagai and Oba's correction, and vertical levels that of Gake et al., both in our own code, with the film's dielectric constants from perturbation theory in r²SCAN, at Γ in one to three of its cells.", "known_error": "In our tests, mostly on vacancies, H and main-group guests in oxides and nitrides, a site's thermodynamic level in HSE06 moved by 0.05 eV in VASP at the same structures (root mean square), by 0.2 in a cell four times as large, and by 0.2 with 60% more starts, which moved a mean of six sites by 0.1. Most hardly moved, and a few by 1 eV or more. Those starts moved HSE06's vertical levels by 0.4 eV, and formation energies in both HSE06 and r²SCAN by 0.2, apart from two sites in Si₃N₄. Where we compared them, HSE06's gaps of such cells lay from about 1.5 eV under measured ones (SiO₂ and AlN) to about 1 over (Nb₂O₅), so whether a level near an edge is in a real film's gap isn't settled.", "check_against_measurements": "In HSE06, eleven vertical levels in amorphous oxides were 0.9 eV from measured absorption, photoemission and detrapping energies (root mean square), which misses our bar of 0.6, though an absorption also has the attraction that these leave out. The error in a change was 1.2 eV, against 2.1 for predicting none. HSE06's thermodynamic levels in two silicate glasses failed against redox potentials in melts: under 80% of pairs were in order, and changes were worse than predicting none. A melt compensates each charge and these cells don't, and the errors follow the defect's charge, by about 1 eV for each unit.", "definitions": "A level is the Fermi level at which two relaxed charges are equal in energy, whatever barrier lies between them. A vertical level keeps the atoms of its first charge, and has no attraction between electron and hole. Each method's edges are its own highest filled and lowest empty levels of the same cell with nothing added. They can be tail states, and they and the film's own traps can lie on the miscoordinated atoms that a fast quench leaves. U is the level at which a charge gains an electron less that at which it loses one. It is given only at sites where every carrier is on or beside the defect, and the spin on the Fe changes in both steps with no bond between anions made or broken, so its mean needn't be the difference of the mean levels. A carrier counts as spread if under about half of it lies in a sphere of 15 atoms' volume. So small a cell can't hold a shallow, hydrogen-like state. A state with no unpaired electron is spin-restricted. Each method has its own state of each charge, which is the lowest that it found, except that one with a spread carrier has to be 0.7 eV lower to count, and one with a carrier trapped elsewhere 0.5 eV. Charges that weren't tried can be lower, as the film itself can trap further carriers. A bond is any contact within 0.45 Å of the covalent radii's sum that no third atom bridges at over 80°. Formation energies have the Fermi level at the method's own valence edge, and exchange atoms with bcc Fe and double hcp La. They leave out what the glass itself gained, where undoing the defect shows a gain. If the Fe held all the change, its formal valence would be the charge plus 3. An atom's spin or share is that in its Voronoi cell.", "charges_tried": ["+1", "0", "−1", "−2"], "site": "6 of 6", "place_angstrom": [2.24, -0.14, 11.68], "bonds_of_the_La_that_was_there_in_r2scan": "O at 2.29, O at 2.39, O at 2.43, O at 2.51, O at 2.66, O at 2.75, O at 2.89 Å", "the_host_cells_atoms_by_number_of_bonds_in_r2scan": {"La": {"5": 3, "6": 23, "7": 14, "8": 2}, "O": {"3": 3, "4": 44, "5": 16}}, "structure_before_relaxing_made_from_the_r2scan_host": {"lattice_angstrom": [[11.763, 0.133, 0.508], [0.148, 12.619, -0.641], [0.507, -0.644, 12.442]], "positions_angstrom": {"La1": [4.9, 6.65, 0.11], "La2": [3.25, 6.05, 3.95], "La3": [11.26, 0.66, 9.32], "La4": [10.27, 8.8, 2.62], "La5": [2.39, 3.33, 6.77], "La6": [8.41, 4.09, 10.87], "La7": [8.56, 5.63, 2.0], "La8": [11.44, 1.19, 5.77], "La9": [11.15, 10.33, 11.17], "La10": [7.39, 9.09, 0.15], "La11": [10.57, 4.49, 8.13], "La12": [5.77, 4.69, 7.75], "La13": [5.37, 11.52, 13.13], "La14": [9.02, 0.75, 11.76], "La15": [5.88, 3.0, 1.33], "La16": [10.83, 2.67, 1.48], "La17": [8.22, 11.24, 5.18], "La18": [4.63, 0.29, 8.05], "La19": [3.09, 0.0, 4.68], "La20": [10.42, 10.08, 7.62], "La21": [5.29, 2.91, 4.64], "La22": [7.67, 7.21, 9.2], "La23": [2.41, 2.78, 2.23], "La24": [2.46, 9.59, 0.31], "La25": [1.73, 9.49, 4.25], "La26": [8.2, 12.56, 1.99], "La27": [4.46, 2.84, 10.71], "La28": [0.79, 7.15, 7.1], "La29": [11.17, 6.83, 11.3], "La30": [8.42, 7.64, 5.76], "La31": [1.03, 3.37, 10.28], "La32": [7.15, 10.84, 9.11], "La33": [8.69, 2.94, 4.54], "La34": [11.38, 5.59, 4.7], "La35": [5.13, 8.79, 6.54], "La36": [3.19, 6.36, 9.71], "La37": [1.31, 6.09, 0.81], "La38": [11.7, 11.97, 2.15], "La39": [7.97, 1.79, 7.76], "La40": [2.54, 10.24, 7.99], "La41": [5.28, 9.07, 2.79], "O42": [1.47, 4.91, 2.9], "O43": [10.33, 1.34, 3.71], "O44": [7.55, 0.8, 4.77], "O45": [3.27, 7.17, 1.8], "O46": [4.41, 1.22, 3.04], "O47": [1.11, 7.24, 4.57], "O48": [9.79, 9.48, 5.41], "O49": [9.73, 9.42, 0.28], "O50": [0.74, 4.85, 6.16], "O51": [6.69, 0.79, 0.65], "O52": [1.86, 7.25, 11.5], "O53": [3.02, 7.94, 7.86], "O54": [6.02, 2.31, 9.01], "O55": [9.95, 2.95, 6.5], "O56": [3.56, 10.74, 2.41], "O57": [0.97, 1.09, 1.41], "O58": [6.95, 3.37, 6.25], "O59": [11.13, 8.57, 9.47], "O60": [6.77, 7.31, 1.73], "O61": [8.06, 9.31, 7.71], "O62": [3.36, 11.28, 6.01], "O63": [6.32, 3.8, 12.03], "O64": [1.75, 2.03, 4.67], "O65": [10.68, 6.77, 1.2], "O66": [4.11, 1.57, 6.24], "O67": [8.5, 3.43, 0.53], "O68": [10.13, 4.22, 3.13], "O69": [8.18, 4.81, 8.68], "O70": [12.67, 11.51, 9.62], "O71": [6.72, 9.39, 4.86], "O72": [3.74, 2.07, 0.28], "O73": [3.93, 10.87, 11.56], "O74": [0.88, 9.51, 6.49], "O75": [3.46, 4.86, 11.63], "O76": [0.66, 9.4, 2.09], "O77": [10.22, 12.44, 6.68], "O78": [3.91, 8.33, 4.59], "O79": [7.13, 3.88, 3.13], "O80": [4.99, 10.53, 8.24], "O81": [4.28, 4.15, 2.76], "O82": [9.38, 6.87, 3.82], "O83": [7.45, 9.13, 10.51], "O84": [1.0, 11.84, 3.81], "O85": [10.2, 6.61, 6.96], "O86": [9.74, 0.25, 0.97], "O87": [6.65, 10.83, 1.75], "O88": [8.63, 6.46, 11.32], "O89": [9.62, 11.54, 9.63], "O90": [4.85, 8.98, 0.29], "O91": [0.86, 3.81, 0.19], "O92": [3.5, 4.12, 8.79], "O93": [6.42, 6.92, 7.04], "O94": [0.72, 11.12, -0.45], "O95": [9.54, 11.03, 2.99], "O96": [9.22, 2.01, 9.71], "O97": [11.63, 1.48, 11.48], "O98": [3.16, 1.04, 9.76], "O99": [0.98, 5.73, 9.03], "O100": [10.74, 4.51, 10.67], "O101": [6.94, -0.33, 7.74], "O102": [5.66, 6.17, 9.94], "O103": [4.16, 4.63, 5.79], "O104": [12.28, 2.61, 8.56], "Fe105": [2.24, -0.14, 11.68]}}, "gap_in_hse06_ev": 4.62, "gap_in_r2scan_ev": 3.64, "levels": [{"charges": "+1/0", "above_valence_edge_in_hse06_ev": 0.63, "below_conduction_edge_in_hse06_ev": 3.99, "above_valence_edge_in_r2scan_ev": 0.6}, {"charges": "0/−1", "above_valence_edge_in_hse06_ev": 2.8, "below_conduction_edge_in_hse06_ev": 1.82, "above_valence_edge_in_r2scan_ev": 2.3}, {"charges": "−1/−2", "above_valence_edge_in_hse06_ev": 4.15, "below_conduction_edge_in_hse06_ev": 0.48, "above_valence_edge_in_r2scan_ev": 3.14}], "vertical_levels": [{"from_charge": "+1", "to_charge": "0", "above_valence_edge_in_hse06_ev": 2.2, "below_conduction_edge_in_hse06_ev": 2.43}, {"from_charge": "0", "to_charge": "−1", "above_valence_edge_in_hse06_ev": 4.4, "below_conduction_edge_in_hse06_ev": 0.23}, {"from_charge": "−1", "to_charge": "0", "above_valence_edge_in_hse06_ev": 0.83, "below_conduction_edge_in_hse06_ev": 3.79}, {"from_charge": "−2", "to_charge": "−1", "above_valence_edge_in_hse06_ev": 2.22, "below_conduction_edge_in_hse06_ev": 2.41}], "u_by_charge_in_hse06_ev": {"0": 2.17, "−1": 1.34}, "states_in_hse06": [{"charge": "+1", "unpaired_electrons": 4, "carriers": "on or beside the defect", "lowest_of_the_charges_tried_at_fermi_levels": "below 0.63 eV", "formation_energy_in_r2scan_ev": 4.42, "correction_included_in_hse06_ev": -0.04, "bonds_of_the_added_Fe": "O at 1.77, O at 1.78, O at 1.79, O at 1.81 Å", "atoms_with_most_spin": [{"atom": "Fe105", "spin": 3.36}, {"atom": "O72", "spin": 0.18, "from_the_added_atom_angstrom": 1.8, "bonds": "Fe at 1.81, La at 2.47, La at 2.55, La at 2.65 Å"}, {"atom": "O73", "spin": 0.17, "from_the_added_atom_angstrom": 1.8, "bonds": "Fe at 1.79, La at 2.45, La at 2.68, La at 2.69 Å"}, {"atom": "O98", "spin": 0.13, "from_the_added_atom_angstrom": 1.8, "bonds": "Fe at 1.77, La at 2.69, La at 2.77, La at 2.89 Å"}], "other_minima": [{"uncorrected_energy_over_this_in_hse06_ev": -0.3, "unpaired_electrons": 6, "carriers": "some trapped elsewhere in the film"}, {"uncorrected_energy_over_this_in_hse06_ev": -0.23, "unpaired_electrons": 4, "carriers": "some trapped elsewhere in the film"}, {"uncorrected_energy_over_this_in_hse06_ev": 0.01, "unpaired_electrons": 6, "carriers": "some trapped elsewhere in the film"}], "unpaired_electrons_tried_in_either_method": [0, 2, 4, 6], "starts": {"HSE06": 4, "r²SCAN": 26}, "largest_force_ev_per_angstrom": 0.025, "relaxed_positions_of_atoms_that_moved_over_0.15_angstrom": {"La2": [3.26, 5.81, 4.1], "La4": [10.38, 8.71, 2.73], "La8": [11.43, 1.16, 5.51], "La9": [10.93, 10.33, 10.87], "La10": [7.45, 9.09, 0.28], "La12": [5.88, 4.79, 7.63], "La13": [5.53, 11.23, 13.35], "La14": [8.91, 0.84, 11.64], "La16": [10.78, 2.72, 1.33], "La17": [7.67, 11.08, 4.72], "La18": [4.61, 0.06, 8.04], "La20": [10.43, 10.35, 7.22], "La21": [5.4, 2.64, 4.73], "La22": [7.56, 7.31, 9.35], "La23": [2.38, 2.72, 2.4], "La25": [1.61, 9.36, 3.94], "La26": [8.41, 12.61, 1.89], "La28": [0.77, 7.33, 7.27], "La30": [8.25, 7.7, 5.85], "La31": [0.92, 3.48, 10.32], "La35": [4.67, 8.95, 6.6], "La37": [1.26, 6.11, 0.98], "La38": [11.77, 11.91, 1.75], "La39": [7.93, 1.51, 7.76], "La40": [2.59, 10.38, 9.34], "La41": [5.11, 8.82, 2.85], "O43": [10.42, 1.34, 3.4], "O44": [7.54, 0.9, 4.6], "O46": [4.38, 1.01, 3.06], "O47": [0.42, 7.44, 3.29], "O48": [9.36, 9.65, 5.22], "O49": [9.74, 9.45, 0.12], "O50": [1.54, 5.45, 5.78], "O52": [1.92, 7.08, 11.54], "O53": [2.88, 8.24, 8.27], "O54": [6.07, 1.74, 9.18], "O55": [10.43, 3.37, 6.11], "O57": [1.37, 0.95, 0.98], "O58": [7.1, 3.25, 6.36], "O60": [6.62, 7.25, 1.72], "O61": [8.27, 9.18, 7.84], "O62": [3.87, 11.13, 5.83], "O69": [8.18, 5.03, 8.72], "O70": [12.37, 11.31, 9.03], "O71": [6.44, 9.15, 4.91], "O73": [3.83, 11.15, 11.58], "O74": [0.52, 9.23, 5.95], "O76": [0.73, 9.64, 1.7], "O77": [10.3, 12.73, 6.61], "O78": [3.58, 8.13, 4.65], "O80": [4.93, 10.54, 8.47], "O81": [4.28, 3.89, 2.88], "O82": [9.2, 6.85, 3.9], "O83": [7.58, 9.29, 10.67], "O84": [1.0, 11.82, 3.59], "O85": [10.39, 6.45, 6.83], "O86": [9.76, 0.27, 0.72], "O87": [6.75, 10.8, 2.16], "O88": [8.47, 6.48, 11.44], "O89": [9.45, 11.75, 9.44], "O90": [4.89, 9.21, 0.33], "O91": [0.71, 3.92, 0.21], "O92": [3.71, 4.0, 8.72], "O93": [6.29, 7.01, 7.15], "O94": [0.81, 10.76, -1.13], "O95": [9.79, 11.06, 2.7], "O96": [9.19, 2.19, 9.53], "O97": [11.34, 1.72, 11.39], "O98": [3.18, 0.53, 10.36], "O99": [1.03, 5.62, 8.94], "O100": [10.67, 4.67, 10.68], "O101": [6.85, -0.57, 7.46], "O102": [5.58, 6.26, 10.05], "O103": [4.39, 4.49, 5.78], "O104": [12.41, 2.71, 8.6], "Fe105": [3.07, 0.22, 12.11]}}, {"charge": "0", "unpaired_electrons": 5, "carriers": "on or beside the defect", "lowest_of_the_charges_tried_at_fermi_levels": "above 0.63 eV and below 2.80 eV", "formation_energy_in_r2scan_ev": 5.02, "bonds_of_the_added_Fe": "O at 1.88, O at 1.89, O at 1.90, O at 1.93 Å", "atoms_with_most_spin": [{"atom": "Fe105", "spin": 4.14}, {"atom": "O72", "spin": 0.22, "from_the_added_atom_angstrom": 1.9, "bonds": "Fe at 1.90, La at 2.55, La at 2.58, La at 2.68 Å"}, {"atom": "O98", "spin": 0.21, "from_the_added_atom_angstrom": 1.9, "bonds": "Fe at 1.88, La at 2.49, La at 2.50 Å"}, {"atom": "O73", "spin": 0.2, "from_the_added_atom_angstrom": 1.9, "bonds": "Fe at 1.89, La at 2.37, La at 2.40, La at 3.08 Å"}], "other_minima": [{"uncorrected_energy_over_this_in_hse06_ev": 0.15, "unpaired_electrons": 5}], "unpaired_electrons_tried_in_either_method": [1, 3, 5], "starts": {"HSE06": 3, "r²SCAN": 28}, "largest_force_ev_per_angstrom": 0.006, "relaxed_positions_of_atoms_that_moved_over_0.15_angstrom": {"La1": [5.06, 6.65, 0.07], "La2": [3.29, 5.68, 4.25], "La4": [10.48, 8.79, 2.67], "La6": [8.38, 4.27, 10.86], "La8": [11.34, 1.06, 5.32], "La9": [10.6, 10.25, 10.56], "La11": [10.39, 4.3, 8.01], "La12": [6.19, 5.03, 7.61], "La13": [5.49, 11.36, 13.51], "La14": [8.77, 0.94, 11.62], "La15": [5.95, 3.03, 1.53], "La16": [10.81, 2.75, 1.27], "La17": [7.62, 11.18, 4.65], "La18": [4.51, 0.0, 8.32], "La19": [2.98, -0.28, 4.98], "La20": [10.82, 10.53, 6.64], "La21": [5.38, 2.53, 4.9], "La22": [8.71, 7.39, 9.09], "La23": [2.43, 2.55, 2.47], "La24": [2.67, 9.47, 0.29], "La25": [1.78, 9.18, 3.86], "La26": [8.46, 12.61, 1.81], "La27": [4.63, 2.94, 10.74], "La28": [0.76, 7.18, 7.31], "La29": [11.51, 6.95, 11.51], "La30": [8.37, 7.86, 5.73], "La31": [0.85, 3.46, 10.22], "La32": [7.39, 10.68, 8.75], "La35": [4.69, 8.93, 6.71], "La36": [3.26, 6.1, 9.77], "La37": [1.41, 6.07, 1.05], "La38": [11.71, 11.81, 1.15], "La39": [7.85, 1.42, 7.84], "La40": [2.43, 10.36, 9.25], "La41": [5.25, 8.78, 2.9], "O42": [1.6, 4.66, 2.97], "O43": [10.22, 1.37, 3.25], "O44": [7.39, 0.93, 4.48], "O45": [3.48, 7.3, 1.8], "O46": [4.25, 0.95, 3.27], "O47": [0.56, 7.35, 3.15], "O48": [9.44, 9.74, 4.86], "O49": [9.8, 9.44, 0.1], "O50": [1.5, 5.34, 5.86], "O51": [6.67, 0.83, 0.88], "O52": [2.1, 7.1, 11.57], "O53": [2.92, 8.12, 8.29], "O54": [6.12, 1.46, 9.45], "O55": [10.52, 3.41, 5.9], "O56": [3.64, 10.55, 2.6], "O57": [1.09, 1.09, 0.97], "O58": [7.18, 3.18, 6.43], "O59": [10.92, 8.11, 9.53], "O61": [8.85, 9.35, 7.59], "O62": [3.73, 11.03, 6.14], "O63": [6.38, 3.8, 12.23], "O64": [1.7, 1.78, 4.66], "O66": [3.99, 1.41, 6.45], "O69": [8.28, 5.08, 8.65], "O70": [12.13, 11.1, 8.78], "O71": [6.47, 9.22, 4.96], "O73": [3.71, 11.04, 11.97], "O74": [0.61, 8.86, 5.79], "O75": [3.64, 4.83, 11.85], "O76": [0.84, 9.75, 1.66], "O77": [10.15, 12.91, 6.45], "O78": [3.74, 7.98, 4.71], "O79": [7.17, 4.01, 3.25], "O80": [5.04, 10.45, 8.58], "O81": [4.3, 3.8, 3.11], "O83": [8.24, 9.37, 10.46], "O84": [0.87, 11.54, 4.44], "O85": [10.3, 6.45, 6.96], "O86": [9.64, 0.13, 0.48], "O87": [6.78, 10.78, 2.19], "O88": [8.03, 6.53, 11.32], "O89": [9.29, 12.01, 9.31], "O90": [5.03, 9.17, 0.21], "O91": [0.63, 4.08, 0.06], "O92": [3.04, 3.51, 9.11], "O93": [6.61, 7.3, 7.34], "O94": [0.59, 10.68, -1.4], "O95": [9.95, 11.12, 2.49], "O96": [9.21, 2.36, 9.42], "O97": [11.23, 1.68, 11.32], "O98": [2.91, 0.13, 10.25], "O99": [1.17, 5.65, 9.1], "O100": [10.58, 4.9, 10.58], "O101": [6.77, -0.64, 7.38], "O102": [5.45, 5.07, 9.75], "O103": [4.38, 4.44, 6.0], "Fe105": [3.01, 0.16, 12.13]}}, {"charge": "−1", "unpaired_electrons": 4, "carriers": "on or beside the defect", "lowest_of_the_charges_tried_at_fermi_levels": "above 2.80 eV and below 4.15 eV", "formation_energy_in_r2scan_ev": 7.33, "correction_included_in_hse06_ev": 0.11, "bonds_of_the_added_Fe": "O at 1.87, O at 1.88, O at 1.90 Å", "atoms_with_most_spin": [{"atom": "Fe105", "spin": 3.59}, {"atom": "O73", "spin": 0.13, "from_the_added_atom_angstrom": 1.9, "bonds": "Fe at 1.88, La at 2.41, La at 2.42, La at 2.73 Å"}, {"atom": "O72", "spin": 0.13, "from_the_added_atom_angstrom": 1.9, "bonds": "Fe at 1.90, La at 2.52, La at 2.53, La at 2.70 Å"}, {"atom": "O98", "spin": 0.13, "from_the_added_atom_angstrom": 1.9, "bonds": "Fe at 1.87, La at 2.36, La at 2.43 Å"}], "other_minima": [{"uncorrected_energy_over_this_in_hse06_ev": 0.31, "unpaired_electrons": 4}], "unpaired_electrons_tried_in_either_method": [0, 2, 4], "starts": {"HSE06": 4, "r²SCAN": 32}, "largest_force_ev_per_angstrom": 0.009, "relaxed_positions_of_atoms_that_moved_over_0.15_angstrom": {"La1": [5.09, 6.62, -0.04], "La2": [3.29, 5.55, 4.35], "La3": [11.12, 0.74, 9.17], "La4": [10.55, 8.88, 2.63], "La5": [2.31, 3.16, 6.87], "La8": [11.3, 0.89, 4.91], "La9": [10.61, 10.26, 10.52], "La11": [10.41, 4.27, 7.97], "La12": [6.16, 4.99, 7.64], "La13": [5.5, 11.28, 13.69], "La14": [8.82, 0.9, 11.69], "La15": [6.0, 3.04, 1.58], "La17": [7.55, 11.21, 4.68], "La18": [4.56, -0.07, 8.37], "La19": [2.87, -0.35, 5.11], "La20": [10.86, 10.55, 6.49], "La21": [5.3, 2.38, 4.97], "La22": [8.7, 7.36, 9.04], "La23": [2.41, 2.45, 2.46], "La24": [2.74, 9.35, 0.21], "La25": [1.86, 9.08, 3.83], "La26": [8.57, 12.47, 1.82], "La27": [4.61, 2.91, 10.8], "La28": [0.7, 7.12, 7.28], "La29": [11.54, 6.97, 11.5], "La30": [8.39, 7.87, 5.68], "La31": [0.77, 3.39, 10.33], "La32": [7.42, 10.64, 8.74], "La33": [8.6, 3.09, 4.53], "La35": [4.72, 8.82, 6.72], "La36": [3.18, 5.97, 9.71], "La37": [1.42, 6.01, 1.06], "La38": [12.01, 11.79, 0.99], "La39": [7.85, 1.4, 7.85], "La40": [2.35, 10.28, 8.92], "La41": [5.3, 8.7, 2.92], "O42": [1.63, 4.62, 3.0], "O43": [9.66, 1.59, 3.26], "O44": [7.19, 0.88, 4.51], "O45": [3.48, 7.41, 1.66], "O46": [4.15, 0.86, 3.39], "O47": [0.59, 7.31, 3.13], "O48": [9.4, 9.76, 4.74], "O50": [1.43, 5.25, 5.9], "O51": [6.73, 0.82, 0.98], "O52": [2.09, 7.0, 11.51], "O53": [2.91, 7.97, 8.2], "O54": [6.13, 1.47, 9.48], "O55": [10.44, 3.44, 5.89], "O56": [3.76, 10.5, 2.83], "O57": [0.55, 1.11, 2.07], "O58": [7.08, 3.13, 6.49], "O59": [10.88, 8.08, 9.52], "O61": [8.85, 9.35, 7.52], "O62": [3.54, 10.92, 6.36], "O63": [6.37, 3.8, 12.26], "O64": [1.63, 1.72, 4.83], "O66": [3.94, 1.31, 6.55], "O69": [8.3, 5.05, 8.64], "O70": [12.02, 11.09, 8.65], "O71": [6.44, 9.21, 5.0], "O73": [3.44, 11.1, 12.45], "O74": [0.64, 8.8, 5.76], "O75": [3.66, 4.8, 11.88], "O76": [0.96, 9.65, 1.58], "O77": [10.12, 12.9, 6.33], "O78": [3.79, 7.85, 4.69], "O79": [7.17, 4.21, 3.19], "O80": [5.12, 10.3, 8.58], "O81": [4.33, 3.7, 3.22], "O83": [8.31, 9.35, 10.44], "O84": [0.83, 11.41, 4.43], "O85": [10.26, 6.45, 6.93], "O86": [9.71, 0.09, 0.49], "O87": [6.89, 10.68, 2.27], "O88": [7.95, 6.53, 11.26], "O89": [9.26, 12.04, 9.32], "O90": [5.09, 9.39, 0.25], "O91": [0.7, 3.91, 0.17], "O92": [2.97, 3.47, 9.21], "O93": [6.63, 7.24, 7.3], "O94": [0.63, 10.55, -1.65], "O95": [10.43, 11.44, 2.63], "O96": [9.24, 2.37, 9.38], "O97": [11.22, 1.59, 11.33], "O98": [2.98, -0.11, 10.13], "O99": [1.06, 5.59, 9.08], "O100": [10.55, 4.9, 10.78], "O101": [6.74, -0.65, 7.41], "O102": [5.44, 5.07, 9.79], "O103": [4.31, 4.37, 6.12], "Fe105": [3.45, -0.03, 11.94]}}, {"charge": "−2", "unpaired_electrons": 3, "carriers": "on or beside the defect", "lowest_of_the_charges_tried_at_fermi_levels": "above 4.15 eV", "formation_energy_in_r2scan_ev": 10.46, "correction_included_in_hse06_ev": 0.39, "bonds_of_the_added_Fe": "O at 1.82, O at 1.83, La at 3.19 Å", "atoms_with_most_spin": [{"atom": "Fe105", "spin": 3.0}], "other_minima": [{"uncorrected_energy_over_this_in_hse06_ev": -0.11, "unpaired_electrons": 5, "carriers": "some trapped elsewhere in the film"}, {"uncorrected_energy_over_this_in_hse06_ev": -0.11, "unpaired_electrons": 3, "carriers": "some trapped elsewhere in the film"}], "unpaired_electrons_tried_in_either_method": [1, 3, 5], "starts": {"HSE06": 4, "r²SCAN": 35}, "largest_force_ev_per_angstrom": 0.046, "relaxed_positions_of_atoms_that_moved_over_0.15_angstrom": {"La1": [5.0, 6.6, -0.19], "La2": [3.29, 5.59, 4.33], "La3": [11.1, 0.75, 9.13], "La4": [10.54, 8.95, 2.58], "La5": [2.32, 3.21, 6.83], "La6": [8.52, 4.22, 10.91], "La7": [8.62, 5.8, 1.99], "La8": [11.3, 0.93, 4.87], "La9": [10.61, 10.24, 10.52], "La11": [10.46, 4.29, 8.0], "La12": [6.07, 5.03, 7.74], "La13": [5.45, 11.38, 13.62], "La14": [8.83, 0.89, 11.7], "La15": [6.02, 3.11, 1.54], "La16": [10.73, 2.78, 1.43], "La17": [7.48, 11.26, 4.66], "La18": [4.53, -0.02, 8.37], "La19": [2.86, -0.29, 5.1], "La20": [10.81, 10.59, 6.42], "La21": [5.3, 2.45, 4.96], "La22": [8.64, 7.39, 8.99], "La23": [2.44, 2.52, 2.36], "La24": [2.69, 9.37, 0.07], "La25": [1.82, 9.15, 3.77], "La26": [8.57, 12.51, 1.83], "La27": [4.5, 2.64, 10.93], "La28": [0.63, 7.15, 7.24], "La29": [11.35, 6.84, 11.45], "La30": [8.33, 7.9, 5.62], "La31": [0.93, 3.24, 10.35], "La32": [7.38, 10.69, 8.73], "La33": [8.59, 3.17, 4.55], "La35": [4.7, 8.83, 6.64], "La36": [3.08, 5.96, 9.67], "La37": [1.38, 6.06, 1.02], "La38": [12.01, 11.86, 0.94], "La39": [7.83, 1.46, 7.83], "La40": [2.31, 10.22, 8.78], "La41": [5.24, 8.77, 2.8], "O42": [1.63, 4.69, 2.98], "O43": [9.62, 1.67, 3.25], "O44": [7.2, 0.94, 4.55], "O45": [3.42, 7.46, 1.5], "O46": [4.16, 0.89, 3.42], "O47": [0.57, 7.36, 3.06], "O48": [9.33, 9.83, 4.69], "O49": [9.75, 9.58, 0.27], "O50": [1.42, 5.3, 5.85], "O51": [6.76, 0.84, 0.97], "O52": [1.96, 6.95, 11.46], "O53": [2.81, 8.03, 8.13], "O54": [6.14, 1.49, 9.49], "O55": [10.44, 3.49, 5.92], "O56": [3.73, 10.57, 2.84], "O57": [0.52, 1.17, 2.09], "O58": [7.06, 3.22, 6.53], "O59": [10.82, 8.09, 9.48], "O60": [6.71, 7.34, 1.55], "O61": [8.75, 9.38, 7.48], "O62": [3.44, 10.96, 6.39], "O64": [1.62, 1.75, 4.87], "O65": [10.7, 6.92, 1.23], "O66": [3.96, 1.35, 6.54], "O68": [10.16, 4.39, 3.05], "O69": [8.29, 5.05, 8.72], "O70": [11.99, 11.09, 8.6], "O71": [6.37, 9.25, 4.95], "O72": [3.99, 2.29, 0.6], "O73": [3.34, 11.16, 12.51], "O74": [0.54, 8.8, 5.67], "O75": [3.63, 4.74, 11.76], "O76": [0.96, 9.7, 1.49], "O77": [10.09, 12.93, 6.32], "O78": [3.74, 7.91, 4.6], "O79": [7.18, 4.32, 3.22], "O80": [5.09, 10.31, 8.5], "O81": [4.33, 3.76, 3.25], "O82": [9.34, 7.02, 3.8], "O83": [8.24, 9.35, 10.4], "O84": [0.81, 11.44, 4.41], "O85": [10.2, 6.47, 6.93], "O86": [9.69, 0.09, 0.48], "O87": [6.88, 10.75, 2.24], "O89": [9.26, 12.03, 9.33], "O90": [5.05, 9.52, 0.26], "O92": [3.18, 3.62, 9.08], "O93": [6.57, 7.16, 7.11], "O94": [0.64, 10.58, -1.72], "O95": [10.47, 11.53, 2.63], "O96": [9.27, 2.38, 9.36], "O97": [11.26, 1.56, 11.32], "O98": [3.12, 0.61, 10.16], "O99": [0.89, 5.52, 8.94], "O100": [10.74, 4.61, 11.0], "O101": [6.71, -0.59, 7.4], "O102": [5.44, 5.95, 9.86], "O103": [4.32, 4.45, 6.13], "Fe105": [3.18, -0.38, 11.68]}}]}